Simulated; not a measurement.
{"step": "cyclo[CCCH2CH2CCHCH2CH2]* → cyclo[CCCH2CH2CCCH2CH2]* + H*", "face": "Ir(100)", "about": "Part of a network of reactions for the thermal atomic layer deposition of Ir on itself. The slab was cut from the crystal at rev-vdW-DF2's lattice (a = 3.859 Å), and is 7.7 Å thick, with its lowest 60% of atoms held. In rev-vdW-DF2 its surface energy is 22% above that of the lowest face that was tried, (111). In rev-vdW-DF2's tests of this slab with Cl, CO and an adatom, a finer k-mesh than the energies' moved an energy of adsorption by up to 0.009 eV (0.5%), a wider cell (where the site was the same) by 0.02 eV (0.9%), and more held layers by 0.06 eV (3.3%), where the percentages are of those energies' mean size. This face is as it was cut. A real clean Ir(100) takes on a denser, nearly hexagonal top layer, which many adsorbates undo, and which wasn't calculated.", "method": "Plane-wave PAW DFT in our DFT code. rev-vdW-DF2 made the structures and vibrations, from starts that learned potentials proposed, and r²SCAN+rVV10, optB88-vdW and RPBE are single points on those structures. optB88-vdW is close kin to rev-vdW-DF2, so their agreement shows little, and RPBE has no dispersion, so it binds large fragments too weakly. A star marks what is adsorbed. Each fragment is alone in its cell on a clean face, where a film that grows is crowded and rough. Energies are electronic, with no zero-point energy unless they say so. The slab is Ir80, with its lowest 48 atoms held, in a cell of 1.19 nm² by 25 Å, with a dipole correction. Its k-mesh is 2×2 shifted for structures and 3×3 shifted for energies, which are extrapolated from a Gaussian smearing of 0.2 eV. Each energy had a search for lower electronic states. rev-vdW-DF2's also tested for a magnet, and the other methods have spin only where it found one. Wavenumbers are with the slab held still, so by the reduced mass the stretch of a bond to one of its atoms is too low, by up to about half where that atom is much the lighter. Reactants and products are each at their lowest found, and apart, from runs that aren't among those timed here. Atoms count as bonded within 1.22 times the sum of their covalent radii plus 0.1 Å, and hollows of different stacking aren't told apart.", "search": "The learned potential PET-MAD began 18 scans and 40 guesses with the bonds half made, and refined the lowest, which it also tried at 24 other places. Another learned potential climbed from 32 copies of the lowest tops. DFT tried 3 of the lowest paths, and a lower one may exist. Moves between sites and conformers are taken to be faster than the step. One calculator jumped between all these structures, which is the likely cause of any warning on its trajectory's energy.", "known_errors": ["Against 15 barriers of small molecules on Ru, Rh, Ir and NiAl, derived from measurements (three are those of functionals that match molecular beams, one of them RPBE), the mean absolute error was 0.41 eV (46% of the mean size) in rev-vdW-DF2, 0.50 (55%) in r²SCAN+rVV10, 0.35 (39%) in optB88-vdW and 0.16 (18%) in RPBE. On average rev-vdW-DF2 put the 7 from the gas 0.56 eV (77%) too low, the 5 splittings on the surface 0.29 eV (31%) too low and the 3 recombinations 0.28 eV (22%) too high. In rev-vdW-DF2, 29 differences between them of over 0.2 eV (0.87 on average) were 58% off, and 86% had the right sign. So rev-vdW-DF2 missed our pass mark (0.2 eV and 25%, with differences under 50% off and 85% right in sign). RPBE met it. Trends between faces are barely tested. No measured case had a halogen, a precursor or a large ligand, or was on Mo or a silicide.", "A random 162 steps were searched again on PET-MAD alone, about three times as hard and from another seed. In rev-vdW-DF2 its top was over 0.1 eV lower (about 14% of a typical barrier) in 24, and that much higher in 11. Only 10 of the lower ones were converged saddles that lead to the products, and those were at most 0.5 eV lower.", "As a test of the program alone, VASP made r²SCAN+rVV10 single points on the same structures for 1099 steps of smaller fragments without spin. Its barriers differed from our DFT code's by a mean 0.004 eV (0.6% of their mean size), and by at most 0.03."], "outcome": "The top is a saddle that was converged on DFT's forces, with a negative curvature along its mode. DFT relaxations from its two sides gave the structures before and after it. Those could stop at 0.05 eV/Å, so either may be a shelf and no true minimum.", "top_above_the_reactants_eV": {"rev-vdW-DF2": 0.11, "r²SCAN+rVV10": 0.2, "optB88-vdW": 0.18, "RPBE": 0.22, "range": "0.11 eV, 62% of their mean size (0.09 eV without RPBE)"}, "reaction_energy_eV": {"rev-vdW-DF2": -0.57, "r²SCAN+rVV10": -0.53, "optB88-vdW": -0.5, "RPBE": -0.44, "range": "0.13 eV, 25% of their mean size (0.07 eV without RPBE)", "signs": "agree"}, "rates": {"about": "By transition-state theory, at kT/h over the highest in free energy of the top and the two sides, with no tunnelling, diffusion or count of equivalent paths. Where two fragments meet, a constant is per site, and is to be multiplied by both coverages. The adsorbate's atoms vibrate harmonically on a rigid slab, with imaginary modes and those under 50 cm⁻¹ raised to that, which understates the entropy of what is loosely bound.", "°C": [200, 300, 400], "forward": {"rev-vdW-DF2_zero_point_change_to_the_top_eV": -0.13, "rev-vdW-DF2_prefactor_over_the_top_at_300_°C_per_s": "5.0e+12", "log10_rate_constant_per_s": {"rev-vdW-DF2": [12.9, 12.9, 12.9], "r²SCAN+rVV10": [11.9, 12.1, 12.2], "optB88-vdW": [12.1, 12.2, 12.4], "RPBE": [11.7, 11.9, 12.1], "range": [1.2, 1.0, 0.8], "range_without_RPBE": [1.0, 0.8, 0.7]}}, "backward": {"rev-vdW-DF2_zero_point_change_to_the_top_eV": 0.0, "rev-vdW-DF2_prefactor_over_the_top_at_300_°C_per_s": "7.2e+12", "log10_rate_constant_per_s": {"rev-vdW-DF2": [5.6, 6.9, 7.8], "r²SCAN+rVV10": [5.0, 6.4, 7.4], "optB88-vdW": [5.6, 6.9, 7.8], "RPBE": [5.8, 7.0, 7.9], "range": [0.8, 0.6, 0.5], "range_without_RPBE": [0.6, 0.5, 0.4]}}}, "in_rev-vdW-DF2": {"apart": {"cyclo[CCCH2CH2CCHCH2CH2]*": "C to 2 Ir (×3); C to 1 Ir", "cyclo[CCCH2CH2CCCH2CH2]*": "C to 2 Ir (×4)", "H*": "H to 2 Ir"}, "along_the_path": {"before": {"eV_against_the_top_on_the_structures_mesh": -0.05, "parting_C9–H10_Å": 1.21, "bonded": "C to 2 Ir (×4); H to 1 Ir"}, "top": {"eV_against_the_top_on_the_structures_mesh": 0.0, "parting_C9–H10_Å": 1.46, "bonded": "C to 2 Ir (×4); H to 1 Ir"}, "after": {"eV_against_the_top_on_the_structures_mesh": -0.7, "parting_C9–H10_Å": 2.93, "bonded": "C to 2 Ir (×4); H to 2 Ir"}}, "at_the_top": {"bonds_to_the_slab_Å": {"C1–Ir(s)": [2.11, 2.13], "C2–Ir(s)": [2.1, 2.15], "C9–Ir(s)": [2.13, 2.24], "H10–Ir(s)": [1.68], "C11–Ir(s)": [2.11, 2.12]}, "own_bonds_Å": {"C1–C2": 1.47, "C2–C3": 1.52, "C3–C6": 1.58, "C6–C9": 1.54, "C9–C11": 1.49, "C11–C12": 1.53, "C1–C15": 1.53, "C12–C15": 1.6}, "bader_charge_e": -0.56, "bader_charges_e": {"C1": -0.22, "C2": -0.22, "C3": 0.04, "C6": 0.04, "C9": -0.2, "C11": -0.21, "C12": 0.04, "C15": 0.03}, "work_function_eV": {"clean": 5.81, "with_it": 4.79}, "d_band_centre_of_the_bonded_atoms_when_clean_eV": -2.02, "largest_move_of_a_slab_atom_Å": 0.14, "wavenumbers_cm-1": "639i 157 159 206 222 296 301 307 365 381 403 470 571 580 602 626 666 728 748 803 813 820 853 913 964 987 1014 1040 1073 1133 1145 1165 1187 1207 1217 1248 1263 1278 1402 1414 1429 1444 1880 2925 2934 2938 2945 2992 2993 3006 3008", "structure_Å": "C1 0.00 0.00 1.57; C2 -1.46 0.02 1.57; C3 -2.22 -0.43 2.81; H4 -1.79 0.00 3.72; H5 -3.26 -0.10 2.74; C6 -2.20 -2.02 2.87; H7 -1.73 -2.36 3.81; H8 -3.24 -2.37 2.87; C9 -1.49 -2.60 1.64; H10 -2.01 -3.95 1.78; C11 0.00 -2.64 1.58; C12 0.78 -2.11 2.78; H13 1.82 -2.44 2.70; H14 0.38 -2.50 3.73; C15 0.76 -0.51 2.79; H16 0.31 -0.14 3.72; H17 1.80 -0.15 2.75; Ir(s) 0.60 -1.33 0.02; Ir(s) 0.62 1.37 0.09; Ir(s) -2.12 -1.34 0.04; Ir(s) -2.12 1.36 0.08; Ir(s) -2.16 -4.11 0.12; Ir(s) 0.61 -4.02 0.11"}}, "run_times": ["a search for a fragment's poses with the learned potential PET-MAD (97 atoms): 704 s on 16 vCPUs (Intel Xeon).", "a search for a step's saddles with the learned potential PET-MAD (97 atoms): 640 s on 16 vCPUs (Intel Xeon).", "rev-vdW-DF2 search for a saddle and its ends in our DFT code, with the learned potential PET-MAD choosing the steps, 2 runs (97 atoms): 533 to 2,556 s each on 16 vCPUs (AMD EPYC, Intel Xeon).", "rev-vdW-DF2 relaxation of a slab in our DFT code (80 atoms): 58 s on 16 vCPUs (Intel Xeon).", "rev-vdW-DF2 single point on a slab in our DFT code, with a search for lower electronic states, 3 runs (80 to 97 atoms): 29 to 1,054 s each on 16 vCPUs (AMD EPYC, Intel Xeon).", "r²SCAN+rVV10 single point on a slab in our DFT code, with a search for lower electronic states, 2 runs (80 to 97 atoms): 193 to 287 s each on 16 vCPUs (AMD EPYC, Intel Xeon).", "optB88-vdW single point on a slab in our DFT code, with a search for lower electronic states, 2 runs (80 to 97 atoms): 49 to 168 s each on 16 vCPUs (AMD EPYC, Intel Xeon).", "RPBE single point on a slab in our DFT code, with a search for lower electronic states, 2 runs (80 to 97 atoms): 56 to 57 s each on 16 vCPUs (AMD EPYC).", "searches for saddles and their ends with a learned potential, and not DFT (97 atoms): 24 s on one shared H100.", "rev-vdW-DF2 force constants of an adsorbate by finite differences in our DFT code, 3 runs (97 atoms): 741 to 919 s each on 16 vCPUs (AMD EPYC)."]}